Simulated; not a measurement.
{"formula": "Y2Zn17", "space_group": "R-3m", "property": "Seebeck coefficient against doping and temperature", "of": {"carriers": "holes"}, "method": {"name": "Boltzmann equation at a constant relaxation time, on HSE06's bands with spin–orbit coupling, as our own script fitted them to its levels and r²SCAN's", "program": "The DFT code and BoltzTraP2 26.3.1", "known_error": "In our tests on five undoped semimetals at 300 K, it had the wrong sign in two, and missed the measured coefficients by 8 to 79 μV/K, while it gave another, Fe₂VAl, a false gap of about 1 eV. In later tests with the DFT code on ScAs and WSi₂, whose bands overlap by over 1 eV, it had the right signs, and missed their small coefficients by up to 7 μV/K. Our only test on a doped crystal whose bands overlap by over 0.1 eV in r²SCAN was Cu₃SbSe₄, which is really a semiconductor, and there it missed measured coefficients by up to 370 μV/K."}, "notes": ["Each mass is that of one parabolic band with as many holes and the same conductivity or Seebeck coefficient. Those are of the holes alone, and count the undoped crystal's own among them.", "The values without an axis are for grains of all orientations side by side.", "While one sign of carrier conducts, the coefficient depends on how the relaxation time changes with energy, and not on its length. The second set of values has scattering in proportion to the density of states, which in doped crystals missed measurements by more, nearly always falling short, and sometimes had the wrong sign. Among undoped semimetals it had the measured sign in CoSi, NbP, NbAs, TaAs and ScAs, but on r²SCAN's bands not in Fe₂VAl.", "Doping only moves the Fermi level in the static crystal's bands, which is crude at 10²¹ per cm³. Phonon drag and polarons are left out, and whether the crystal can be so doped or so heated isn't calculated."], "caution": "Some of these results are doubtful; see the notes after them.", "structure": {"cell": {"a": 8.854, "c": 12.968}, "sites": [["Y", "6c", 0, 0, 0.3355], ["Zn", "6c", 0, 0, 0.0992], ["Zn", "9d", 0.5, 0, 0.5], ["Zn", "18f", 0.2955, 0, 0], ["Zn", "18h", 0.1626, 0.8374, 0.4866]], "relaxed_in": "r²SCAN", "starting_structure": "a measured one from the Crystallography Open Database"}, "values": {"seebeck_coefficient_microvolt_per_K": null}, "ground_state": {"method": "r²SCAN", "program": "dft", "energy_above_hull_meV_per_atom": 0, "magnetic_order": "none"}, "notes_on_the_results": {"notes": ["The interpolation misses further points by about 29 meV, which is more than our check allows. So the figures are only a guide, and aren't counted as this crystal's values.", "The bands are r²SCAN's, corrected by a fit to HSE06's own levels at 60 k-points. Near the edges the fit misses a point that is left out of it by about 25 meV, on average.", "The bands have an overlap of 1.12 eV, against an overlap of 0.99 eV in r²SCAN with spin–orbit coupling. A narrow gap or an overlap can change much with the method, and these results with it.", "Within 0.3 eV of their top, the valence bands have maxima at a point near k = (0, 0, 0.65) (2 valleys), at a point near k = (0.27, 0.4, 0.32) (12 valleys, 0.09 eV lower) and at a point near k = (0, 0.27, 0.73) (6 valleys, 0.27 eV lower). Here k is in the reciprocal axes of the conventional cell. Valleys with a barrier of under 15 meV between them count as one.", "BoltzTraP2 interpolated the bands from 688 k-points that symmetry leaves distinct, and misses further points in and around the overlap by about 29 meV.", "If the real crystal has a gap, even HSE06 may leave it too narrow or closed, since the structure was relaxed without one, which can move the bonds that set it.", "The undoped crystal's own electrons and holes change the coefficient by 10 μV/K or more up to 10²¹ per cm³ at 300 K, up to 10²¹ at 600 K and up to 10²¹ at 900 K, and the second set's often at heavier doping and lower temperature too. Those values, of which some even have their sign reversed, hang on the overlap, and on giving electrons and holes the same relaxation time.", "The undoped values hang on the overlap, and the coefficient above all on the assumption that electrons and holes have the same relaxation time.", "No doping that was calculated gives the coefficient the carriers' own sign, so they have no power factor."]}, "run_times": {"this_property": ["r²SCAN+SOC single point with band energies, 15 runs (19 atoms, 6×6×6 k-mesh): from 32 s (bands at 6 k-points) to 86 s (bands at 66 k-points) on 16 vCPUs (AMD EPYC), summing to 15 min.", "Gaussian-process model of a hybrid's correction to the bands, 5 runs: 2 to 3 s each on 4 vCPUs (AMD EPYC), summing to 11 s.", "HSE06+SOC single point with band energies, 9 runs (19 atoms, 3×3×3 k-mesh, bands at 6 k-points, light settings): 2.0 to 2.3 min each on 32 vCPUs (AMD EPYC), summing to 20 min.", "BoltzTraP2, band interpolation and Boltzmann transport (19 atoms, 16 bands, 688 irreducible k-points): 30 s on 4 vCPUs (AMD EPYC).", "BoltzTraP2, band interpolation and search for valleys (19 atoms, 16 bands, 688 irreducible k-points): 22 s on 4 vCPUs (AMD EPYC).", "Together these used 15 vCPU-hours."]}}